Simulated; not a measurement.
{"formula": "Ca2Pd3Sn2", "space_group": "R3m", "property": "relaxed structure and formation energy", "method": {"name": "r²SCAN", "program": "dft", "known_error": "On alloys and other crystals with few anions or none in our tests, it missed measured formation enthalpies by 0.05 eV per atom and volumes by 1.5% on average. Its competing phases and elements may have used any of our builds. Put on one zero, their energies agreed within 0.13 meV per atom in nine of ten, but about one magnetic run in fifty ended in another state."}, "notes": ["A learned potential took the relaxation's first steps, and DFT finished it. No distortion of lower symmetry was looked for, except any that an order of spins or orbitals brings, so the crystal may be unstable against one.", "The values with spin–orbit coupling rest on a further run, with no atom moved. All the others leave it out.", "The hull is built from a list of measured and predicted phases of these elements, in the same method. Most of those were relaxed by a learned potential and then loosely by DFT, which in a few left the potential's cell as it was.", "In our tests the cohesive energies of 22 transition metals missed by 0.4 eV per atom on average, and a compound carries its elements' errors in proportion.", "The states at the Fermi level are averaged over about 0.1 eV.", "A label such as Ca1 counts that element's sites, in the structure's order.", "The formation energy is relative to fcc Ca, fcc Pd (ferromagnetic in r²SCAN, unlike the real metal; the moments lower that metal by about 10 meV per Pd atom) and grey Sn.", "Our list of phases has no other structure of this formula, so none was compared.", "r²SCAN puts grey tin, the reference for Sn, about 0.1 eV per atom too far below white tin, the metal (against the real difference in Mehl et al., arXiv:2010.07168). So a metal's formation energy can be about 0.1 eV too high for each Sn atom, as our fit to measured intermetallics also finds, with a wide scatter. That changes its energy above the hull only where elemental Sn is a competing phase."], "values": {"formation_energy_eV_per_atom": -0.718, "energy_above_hull_meV_per_atom": 81, "cohesive_energy_eV_per_atom": 4.0, "band_gap_eV": 0.0, "states_at_fermi_level_per_eV_per_atom": 0.58, "unenhanced_sommerfeld_coefficient_mJ_per_K2_per_mol_of_atoms": 1.37, "density_g_per_cm3": 7.07, "volume_Å3_per_atom": 21.36, "magnetic_order": "none", "formation_energy_with_spin_orbit_eV_per_atom": -0.714, "band_gap_with_spin_orbit_eV": 0.0, "states_at_fermi_level_with_spin_orbit_per_eV_per_atom": 0.58, "dimensions_of_bonding": 3, "is_polar": true, "nearest_neighbours_Å": {"Pd–Sn": 2.78, "Ca–Pd": 2.83}, "neighbours": {"Ca1": "5 Pd (1 at 2.88, 1 at 2.97 and 3 at 2.99 Å) and 6 Sn (3 at 3.30 and 3 at 3.42 Å)", "Ca2": "7 Pd (3 at 2.83, 1 at 2.90 and 3 at 2.96 Å) and 3 Sn at 3.24 Å [3 more Sn at 3.42 Å]", "Pd1": "4 Sn (1 at 2.78 and 3 at 2.92 Å), 4 Ca (3 at 2.83 and 1 at 2.88 Å) and 3 Pd at 3.31 Å", "Pd2": "4 Sn (3 at 2.86 and 1 at 3.07 Å), 4 Ca (1 at 2.90 and 3 at 2.99 Å) and 3 Pd at 3.25 Å", "Pd3": "4 Sn at 2.88 Å, 4 Ca (3 at 2.96 and 1 at 2.97 Å) and 6 Pd (3 at 3.25 and 3 at 3.31 Å)", "Sn1": "7 Pd (1 at 2.78, 3 at 2.86 and 3 at 2.88 Å) and 6 Ca at 3.42 Å", "Sn2": "5 Pd (1 at 2.88, 3 at 2.92 and 1 at 3.07 Å) and 6 Ca (3 at 3.24 and 3 at 3.30 Å)"}, "lowest_mixture_of_other_formulas": [{"formula": "CaPd2Sn", "space_group": "Pna2_1", "share_of_atoms": 0.571, "formation_energy_eV_per_atom": -0.767, "structure_is_by_analogy": true}, {"formula": "CaPdSn", "space_group": "Pnma", "share_of_atoms": 0.429, "formation_energy_eV_per_atom": -0.843, "structure_is_from": "the Materials Project"}], "energy_above_that_mixture_meV_per_atom": 81}, "structure": {"cell": {"a": 4.732, "c": 23.132}, "sites": [["Ca", "3a", 0, 0, 0], ["Ca", "3a", 0, 0, 0.489], ["Pd", "3a", 0, 0, 0.1244], ["Pd", "3a", 0, 0, 0.6143], ["Pd", "3a", 0, 0, 0.8717], ["Sn", "3a", 0, 0, 0.2446], ["Sn", "3a", 0, 0, 0.7471]], "relaxed_in": "r²SCAN", "before_relaxation": {"source": "a calculated one from the Open Quantum Materials Database", "space_group": "R3m", "cell": {"a": 4.767, "c": 23.133}, "sites": [["Ca", "3a", 0, 0, 0], ["Ca", "3a", 0, 0, 0.4899], ["Pd", "3a", 0, 0, 0.1245], ["Pd", "3a", 0, 0, 0.6171], ["Pd", "3a", 0, 0, 0.8712], ["Sn", "3a", 0, 0, 0.2463], ["Sn", "3a", 0, 0, 0.7463]]}}, "notes_on_the_results": {"notes": ["No lower state came from starting with parallel or opposed spins."]}, "run_times": {"relaxation_and_ground_state": ["The learned potential PET-MAD, first guess at the structure, which DFT may not use (7 atoms): 13 s on 4 vCPUs (AMD EPYC).", "r²SCAN single point, 11 runs: from 10 s (7 atoms, 64 k-points, spin-polarised) to 26 s (14 atoms, 128 k-points, spin-polarised, light settings) on 4 vCPUs (AMD EPYC), summing to 3.5 min.", "r²SCAN relaxation (7 atoms, 256 k-points, 4 steps): 18 s on 4 vCPUs (AMD EPYC).", "r²SCAN single point with band energies (7 atoms, 338 k-points, bands at 154 k-points): 39 s on 4 vCPUs (AMD EPYC).", "r²SCAN single point with density of states (7 atoms, 108 k-points, 864-point k-mesh for the density of states): 20 s on 4 vCPUs (AMD EPYC).", "r²SCAN+SOC single point with density of states (7 atoms, 108 k-points, 864-point k-mesh for the density of states): 20 s on 16 vCPUs (AMD EPYC).", "Together these used 25 vCPU-minutes."]}}